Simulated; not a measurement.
{"formula": "C6H11N9O10", "space_group": "P2_1", "property": "band gap", "method": {"name": "HSE06, without phonons or spin–orbit coupling, but for the values that name the coupling", "program": "dft", "known_error": ""}, "notes": ["HSE06's band edges were sought on its k-mesh, at points where the ground state's bands lie at or near their edges, and where its own levels pointed to a narrower gap. So a place that symmetry doesn't fix is usually taken from those bands, and is only rough.", "Coordinates of k are in the reciprocal axes of the conventional cell."], "values": {"band_gap_eV": 3.54, "gap_type": "indirect", "valence_top_at": "Γ", "conduction_bottom_at": "near k = (0, 0.4, 0)", "least_direct_gap_eV": 3.6, "least_direct_gap_at": "Γ", "band_gap_with_spin_orbit_eV": 3.54}, "structure": {"cell": {"a": 10.729, "b": 5.416, "c": 12.194, "beta": 108.73}, "sites": [["C", "2a", 0.0747, 0, 0.2201], ["C", "2a", 0.1686, 0.5442, 0.9041], ["C", "2a", 0.2531, 0.6556, 0.7428], ["C", "2a", 0.3272, 0.893, 0.8961], ["C", "2a", 0.3641, 0.9082, 0.624], ["C", "2a", 0.388, 0.464, 0.2951], ["H", "2a", 0.0353, 0.8312, 0.2439], ["H", "2a", 0.1191, 0.1138, 0.2965], ["H", "2a", 0.149, 0.9557, 0.1798], ["H", "2a", 0.1568, 0.4932, 0.5409], ["H", "2a", 0.1676, 0.3535, 0.8762], ["H", "2a", 0.2066, 0.5561, 0.9978], ["H", "2a", 0.2949, 0.821, 0.5491], ["H", "2a", 0.3175, 0.4776, 0.342], ["H", "2a", 0.3428, 0.3709, 0.2126], ["H", "2a", 0.3602, 0.1077, 0.6135], ["H", "2a", 0.4204, 0.6469, 0.2802], ["O", "2a", 0.0458, -0.0039, 0.6941], ["O", "2a", 0.0615, 0.991, 0.5211], ["O", "2a", 0.1018, 0.9731, 0.9619], ["O", "2a", 0.1071, 0.4192, 0.1309], ["O", "2a", 0.1327, 0.4926, 0.4528], ["O", "2a", 0.1933, 0.4952, 0.6751], ["O", "2a", 0.369, 0.8291, 0.0888], ["O", "2a", 0.3728, 0.0298, 0.3802], ["O", "2a", 0.4046, 0.1945, 0.0308], ["O", "2a", 0.4152, 0.4658, 0.564], ["N", "2a", -0.0003, 0.4937, 0.4106], ["N", "2a", 0.0077, 0.8513, 0.8997], ["N", "2a", 0.0344, 0.631, 0.8614], ["N", "2a", 0.2572, 0.6818, 0.8569], ["N", "2a", 0.3265, 0.8512, 0.7257], ["N", "2a", 0.3693, 0.9787, 0.014], ["N", "2a", 0.3707, 0.9976, 0.8202], ["N", "2a", 0.4862, 0.0962, 0.3945], ["N", "2a", 0.4958, 0.8299, 0.6363]], "relaxed_in": "r²SCAN+rVV10", "starting_structure": "a measured one from the Crystallography Open Database"}, "ground_state": {"method": "r²SCAN+rVV10", "program": "dft", "energy_above_hull_meV_per_atom": 580, "band_gap_eV": 2.54, "magnetic_order": "none"}, "notes_on_the_results": {"notes": ["Spin–orbit coupling doesn't change the gap in r²SCAN on this structure, and so is taken not to change HSE06's.", "The remaining notes are on the crystal's structure and ground state.", "Its volume ends 6% smaller than in the measured structure from which it began. The calculation leaves out thermal and zero-point expansion."]}, "run_times": {"this_property": ["HSE06 single point with band energies (72 atoms, 18 k-points, bands at 7 k-points): 93 s on 32 vCPUs (Intel Xeon).", "r²SCAN single point, 2 runs (72 atoms): 13 s (18 k-points) and 39 s (60 k-points) on 16 vCPUs (Intel Xeon).", "r²SCAN single point with band energies, 2 runs (72 atoms, 18 k-points): 33 s (bands at 27 k-points) and 50 s (bands at 47 k-points) on 16 vCPUs (Intel Xeon).", "r²SCAN+SOC single point with band energies (72 atoms, 18 k-points, with a search for the band edges over many further k-points): 5.6 min on 16 vCPUs (Intel Xeon).", "Together these used 2.9 vCPU-hours.", "Of these, the runs added for a study of the band edges with spin–orbit coupling (methods run: r²SCAN, r²SCAN+SOC) used 2.1 vCPU-hours.", "A calculation may also rest on runs that weren't added for it."]}}